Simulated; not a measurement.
{"formula": "Rb2KUCl6", "space_group": "C2/m", "property": "orbital make-up of the electronic states", "method": {"name": "r²SCAN+U (U = 1 eV on uranium), with Löwdin's projections of the states", "program": "dft", "known_error": "We haven't tested it with a U on an f shell, and without a U another choice of orbitals often changes a share by 10 to 60% of itself, and typically moves a centre by 0.1 eV, or by 0.3 for an early metal's d and 0.7 for a metal's p."}, "notes": ["The DFT code projects the states on free atoms' orbitals, made orthogonal by Löwdin's method, and our own script averages over energy, so counts and shares are approximate.", "A shell's centre is the mean energy of the middle 80% of its filled states, over all its element's atoms, and its marks are the means around their 10% and 90% points. Its count includes its share of the bonds, so a formally empty shell has one too.", "Energies are from the valence-band top, and states are counted down to −12 eV, or −17 for Rb 4p, K 3p, U 6d and Cl 3p. A shell may have gaps between its marks, so its centre is a mean and needn't be a level. Weight in a distant band can pull a mark far out, and the centre too.", "The U lowers the filled states of the shell that it acts on and raises the empty ones, so these figures depend on its size.", "In reality the 5f states of U are much changed by spin–orbit coupling and by correlation, which are left out, so their figures are only a rough guide.", "The shares of the highest filled and the lowest empty state are means over any states that are degenerate with them. Those within 0.3 eV can differ, since a flatter band nearby can outweigh that state.", "The d shell of U is wide enough to take in part of the neighbours' states, so its weight in the filled states can be too high.", "These states are calculated without spin–orbit coupling, which would split Rb 4p.", "The remaining notes are on the crystal's structure and ground state.", "The ground state's moments on uranium are the spins alone, without the orbital moments that spin–orbit coupling brings. The real moments on uranium, and their order, may be quite different, or they may vanish.", "In our tests on UO₂, CeO₂ and CeF₃, the gap in r²SCAN+U was about 1 to 3 eV too narrow (against the measured gaps in Chen and Kaltsoyannis, J. Phys. Chem. C 126, 11426, 2022; Lukens et al., Chemical Science, 2023; and Itoh et al., Journal of Luminescence, 2009).", "With spin–orbit coupling a gap in r²SCAN+U is usually too narrow, so it needn't be nearer the real one than the gap without.", "r²SCAN+U can choose the wrong magnetic order, or give one to a crystal that really has none."], "caution": "Some of these results are doubtful; see the notes after them.", "structure": {"cell": {"a": 13.481, "b": 7.873, "c": 8.018, "beta": 124.2}, "sites": [["Rb", "4i", 0.2468, 0, 0.7249], ["K", "2a", 0, 0, 0], ["U", "2d", 0, 0.5, 0.5], ["Cl", "4i", 0.2688, 0, 0.1546], ["Cl", "8j", 0.0676, 0.2557, 0.3344]], "relaxed_in": "r²SCAN+U (U = 1 eV on uranium)", "starting_structure": "a calculated one from the Alexandria database"}, "values": {"filled_shells": {"Rb 4p": {"electrons_per_atom": 6.0, "centre_eV": -11.82, "lower_mark_eV": -11.9, "upper_mark_eV": -11.8}, "K 3p": {"electrons_per_atom": 6.0, "centre_eV": -14.16, "lower_mark_eV": -14.2, "upper_mark_eV": -14.1}, "U 6d": {"electrons_per_atom": 1.7, "centre_eV": null, "lower_mark_eV": null, "upper_mark_eV": -4.3}, "U 5f": {"electrons_per_atom": 3.2, "centre_eV": -0.09, "lower_mark_eV": -2.3, "upper_mark_eV": 0.0}, "Cl 3p": {"electrons_per_atom": 5.6, "centre_eV": -4.07, "lower_mark_eV": -4.8, "upper_mark_eV": -3.5}}, "shares_within_0.3_eV_of_the_valence_band_top_percent": {"U 5f": 96, "Cl 3p": 4, "the rest": 1}, "shares_within_0.3_eV_of_the_conduction_band_bottom_percent": {"U 5f": 18, "U 6d": 12, "Cl 3p": 2, "the rest": 68}, "shares_of_the_highest_filled_state_percent": {"U 5f": 96, "Cl 3p": 4}, "shares_of_the_lowest_empty_state_percent": {"U 6d": 8, "Cl 3p": 1, "the rest": 91}, "other_spins_edge_below_the_valence_band_top_eV": 3.44, "other_spins_edge_above_the_conduction_band_bottom_eV": 0.08, "top_and_bottom_have_opposite_spins": false}, "ground_state": {"method": "r²SCAN+U", "program": "dft", "energy_above_hull_meV_per_atom": 30, "magnetic_order": "ferromagnetic", "kind_of_order_is_decided_in_this_method": false}, "notes_on_the_results": {"notes": ["Part of U 6d lies far down, among the s bands, which pull its lower mark down to −16.3 eV, and can pull its centre too, which comes out at −6.68 eV, so neither is given as a value.", "The highest energy at which Rb 4p holds most of the states is −11.75 eV, and the next band begins 6.45 eV above that. The highest energy at which K 3p holds most of the states is −14.10 eV, and the next band begins 2.20 eV above that.", "The rest of the states lies in shells that aren't named, such as most elements' outer s, or in no orbital, as between the atoms. At the conduction-band bottom it is so large that the named shells are a poor description. Most metals' empty p shells aren't projected on, so their neighbours' counts and shares take in part of that weight.", "The remaining notes are on the crystal's structure and ground state.", "The magnetic order is undecided, since the lowest states are too close to rank with confidence. The spins lie 7.8 Å or more apart and hardly couple, so they would be paramagnetic at all but the lowest temperatures.", "The electrons with a U may settle in several states, and this is the lowest that a search found in this cell."]}, "run_times": {"this_property": ["r²SCAN+U single point with density of states (10 atoms, 4×4×4 k-mesh, 9×9×9 k-mesh for the density of states, spin-polarised): 80 s on 16 vCPUs (Intel Xeon)."]}}